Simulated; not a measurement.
{"formula": "Hf3NiRh2InAl2", "space_group": "Amm2", "property": "optical response and colour of a metal", "method": {"name": "r²SCAN", "program": "dft", "known_error": "In our tests on 21 metals, its reflectance near 633 nm missed the measured one by 4 percentage points in the median, but by 19 to 28 in copper, TiN and AuAl₂, and in an earlier test by 38 in VN."}, "notes": ["The spectrum is that of independent particles, without local fields or spin–orbit coupling. The free electrons' damping isn't calculated, but taken as 0.1 eV. The transitions between bands are smeared by 0.1 eV, and their lifetimes, which would smooth peaks and dips, are left out.", "A reflectance is a flat surface's at normal incidence, and the colour is that of its mirror reflection in daylight. They and ε are means over polarisations. The film is free-standing and has that mean ε, and the sunlight is AM1.5G. The sphere is far smaller than the wavelength, and a value for a range is a mean over photon energy.", "The lowest plasmon is taken as the first energy at which ε₁ rises through zero with an ε₂ under 2, or under 5 if that zero is sharp. The strongest peak of energy loss can lie far higher. Over 8 eV ε₁ often grazes zero, so the plasmon can be many eV wide, and another zero could have counted. Its energy hasn't been tested against measurement."], "values": {"unscreened_plasma_energy_of_free_electrons_eV": 2.96, "least_unscreened_plasma_energy_over_polarisations_eV": 1.66, "polarisation_of_plasmon_and_onset": "along a", "lowest_plasmon_eV": 15.56, "interband_onset_eV": null, "reflectance_percent": {"450 nm": 53, "550 nm": 52, "633 nm": 51, "650 nm": 52}, "permittivity_at_633_nm": {"ε1": 5.8, "ε2": 22}, "interband_ε2": {"0.5 eV": 24, "0.75 eV": 20, "1 eV": 18, "1.25 eV": 40, "1.5 eV": 30, "2 eV": 21, "3 eV": 17, "5 eV": 11}, "colour_CIELAB": {"L*": 77, "a*": -1, "b*": -1, "C*": 1}, "sunlight_absorbed_by_an_opaque_piece_percent": 45, "daylight_through_a_10_nm_film_percent": 20, "width_of_hyperbolic_range_eV": 0.25, "absorption_of_a_small_sphere_in_water_um2_per_um3": {"400 to 700 nm": 12, "700 to 1350 nm": 4.2}, "mean_interband_ε2_from_800_to_2500_nm": 26}, "structure": {"cell": {"a": 3.31, "b": 12.571, "c": 7.316}, "sites": [["Hf", "2a", 0, 0, 0], ["Hf", "4d", 0, 0.2043, 0.4112], ["Ni", "2a", 0, 0, 0.6304], ["Rh", "4e", 0.5, 0.1693, 0.1014], ["In", "2b", 0.5, 0, 0.3551], ["Al", "4e", 0.5, 0.1278, 0.7352]], "relaxed_in": "r²SCAN", "starting_structure": "a calculated one from the Open Quantum Materials Database"}, "ground_state": {"method": "r²SCAN", "program": "dft", "energy_above_hull_meV_per_atom": 11, "magnetic_order": "none"}, "notes_on_the_results": {"notes": ["The free electrons' plasma energy is 2.96 eV (4.5 along a, 1.7 along b and 1.8 along c). The plasmon is given for light polarised along a, where the crystal conducts best. That polarisation's ε₁ first rises through zero at 1.06 eV, but with an ε₂ of 18 that is too damped to count as a plasmon. The lowest zero that is sharp, or has little loss, is the plasmon at 15.56 eV.", "Up to 8 eV, the mean ε₂ of the transitions between bands has a local peak of 39 at 1.3 eV. For light polarised along a, the ε₂ of the transitions between bands is already over 1 at 0.3 eV, the lowest energy that is looked at, so no onset is given. A clear window, in which it stays under 1 just above the plasmon, is looked for only where the plasmon lies under 5 eV.", "At 633 nm, depending on the polarisation, it reflects 48% along a, 52% along b and 54% along c, a contrast of 5 points by the unrounded values.", "The absorption of a small sphere of it in water has no strong, clear peak between 0.5 and 5 eV, but rises to 49 μm² per μm³ by 5 eV. The sphere's plasmon needs ε₁ near −3.5 and a small ε₂.", "From 0.52 eV to 0.77 eV the crystal is hyperbolic: ε₁ is negative for one polarisation and positive for another, and in both larger in size than ε₂. The loss matters least at 0.61 eV, where ε is −51 + 33i along a, 25 + 22i along b and 24 + 15i along c. Its lower end is set by the positive ε₁, and just beyond it ε is 18 + 19i along c. Its upper end is set by the negative ε₁, and just beyond it ε is −24 + 24i along a."]}, "run_times": {"this_property": ["r²SCAN single point with independent-particle optics (9 atoms, 396 k-points, 99-point k-mesh for the optics, 153 bands, k·p interpolation between the k-points): 2.1 min on 4 vCPUs (AMD EPYC)."]}}